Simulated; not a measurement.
{"series": "Responses to fields and strains: Hf0.5Zr0.5O2 with 2n Ho on cation sites and n anion vacancies, in a cell of 32 formula units, stress-free", "what_changes": "the number n", "about": "These values are gathered from the members' own records, and the series may have further members that aren't given here. A pair of members is compared in the methods that have both. The methods disagree on it if two put it in opposite orders, each by more than any stated margin, and it's otherwise too close to tell if one is within that margin. Signs are counted likewise. A percentage is null where the mean size is within the margin. Agreement between methods doesn't show that they're right.", "quantities": [{"quantity": "the polar phase's mean static permittivity", "methods_and_checks": ["DFT, for one domain at 0 K, from structures that the learned potential PET-MAD proposed. Each functional has its own relaxations. Against measurements, the static permittivity of stress-free cells in r²SCAN+rVV10 had errors of −31 to +145% (8 values) in HfO2 and its alloys and −11 to +27% (6 values) in ZrO2 and its alloys."], "members": [{"member": "n = 0 (Hf16Zr16O64)", "r²SCAN+rVV10": 22.9, "r²SCAN": 23.6, "PBEsol": 24.2, "LDA": 22.7, "HSE06": 22.7}, {"member": "n = 1 (Hf15Zr15Ho2O63)", "r²SCAN+rVV10": 22.8, "r²SCAN": 23.6, "PBEsol": 24.1, "LDA": 22.8, "HSE06": 22.7}, {"member": "n = 2 (Hf14Zr14Ho4O62)", "r²SCAN+rVV10": 24.1, "r²SCAN": 24.7, "PBEsol": 25.7, "LDA": 24.9, "HSE06": 24.0}, {"member": "n = 3 (Hf13Zr13Ho6O61)", "note": "In every method the polar cell lies 31 to 34% of the way from the pure phase to the antipolar phase, so its piezoelectric constants can be far from an undistorted one's. Of two searches for the stress-free polar phase, before any neutral vacancy was added, the less distorted cell was kept, which lay 32% of the way to another phase or variant. The other, at 38%, was 20 meV per formula unit lower in r²SCAN+rVV10.", "r²SCAN+rVV10": 26.9, "r²SCAN": 25.7, "PBEsol": 28.2, "LDA": 34.1, "HSE06": 24.3}], "agreement": {"margin": 0.2, "all methods": {"on_each_member's_sign": {"agree": 4, "disagree": 0}, "on_each_pair's_order": {"agree": 5, "disagree": 0, "too_close_to_tell": 1}}, "r²SCAN against r²SCAN+rVV10": {"on_each_member's_sign": {"agree": 4, "disagree": 0}, "on_each_pair's_order": {"agree": 5, "disagree": 0, "too_close_to_tell": 1}, "mean_difference": 0.225, "mean_absolute_difference_as_percent_of_the_mean_size": 3.4, "mean_absolute_difference_in_changes_between_members_as_percent_of_their_mean_size": 45.2}, "PBEsol against r²SCAN+rVV10": {"on_each_member's_sign": {"agree": 4, "disagree": 0}, "on_each_pair's_order": {"agree": 5, "disagree": 0, "too_close_to_tell": 1}, "mean_difference": 1.38, "mean_absolute_difference_as_percent_of_the_mean_size": 5.7, "mean_absolute_difference_in_changes_between_members_as_percent_of_their_mean_size": 6.7}, "LDA against r²SCAN+rVV10": {"on_each_member's_sign": {"agree": 4, "disagree": 0}, "on_each_pair's_order": {"agree": 5, "disagree": 0, "too_close_to_tell": 1}, "mean_difference": 1.95, "mean_absolute_difference_as_percent_of_the_mean_size": 8.5, "mean_absolute_difference_in_changes_between_members_as_percent_of_their_mean_size": 170.4}, "HSE06 against r²SCAN+rVV10": {"on_each_member's_sign": {"agree": 4, "disagree": 0}, "on_each_pair's_order": {"agree": 5, "disagree": 0, "too_close_to_tell": 1}, "mean_difference": -0.75, "mean_absolute_difference_as_percent_of_the_mean_size": 3.1, "mean_absolute_difference_in_changes_between_members_as_percent_of_their_mean_size": 56.3}}}, {"quantity": "the polar phase's e33, in C/m²", "methods_and_checks": ["DFT, for one domain at 0 K, from structures that the learned potential PET-MAD proposed. Each functional has its own relaxations. Signs are for an axis along the polarisation, as counted from the fluorite structure. This quantity wasn't checked against measurements in HfO2 or ZrO2."], "members": [{"member": "n = 0 (Hf16Zr16O64)", "r²SCAN+rVV10": -1.52, "r²SCAN": -1.37, "PBEsol": -1.44, "LDA": -1.61, "HSE06": -1.35}, {"member": "n = 1 (Hf15Zr15Ho2O63)", "r²SCAN+rVV10": -1.43, "r²SCAN": -1.26, "PBEsol": -1.33, "LDA": -1.52, "HSE06": -1.2}, {"member": "n = 2 (Hf14Zr14Ho4O62)", "r²SCAN": -0.56, "PBEsol": -0.63, "LDA": -0.8, "HSE06": -0.47}, {"member": "n = 3 (Hf13Zr13Ho6O61)", "note": "In every method the polar cell lies 31 to 34% of the way from the pure phase to the antipolar phase, so its piezoelectric constants can be far from an undistorted one's. Of two searches for the stress-free polar phase, before any neutral vacancy was added, the less distorted cell was kept, which lay 32% of the way to another phase or variant. The other, at 38%, was 20 meV per formula unit lower in r²SCAN+rVV10.", "r²SCAN": -0.26, "PBEsol": -0.18, "LDA": 0.57, "HSE06": -0.21}]}, {"quantity": "the polar phase's d33 with its plane clamped, in pm/V", "methods_and_checks": ["DFT, for one domain at 0 K, from structures that the learned potential PET-MAD proposed. Each functional has its own relaxations. Signs are for an axis along the polarisation, as counted from the fluorite structure. This quantity wasn't checked against measurements in HfO2 or ZrO2."], "members": [{"member": "n = 0 (Hf16Zr16O64)", "r²SCAN+rVV10": -3.88, "r²SCAN": -3.48, "PBEsol": -3.82, "LDA": -4.16, "HSE06": -3.32}, {"member": "n = 1 (Hf15Zr15Ho2O63)", "r²SCAN+rVV10": -3.82, "r²SCAN": -3.31, "PBEsol": -3.66, "LDA": -4.05, "HSE06": -3.08}, {"member": "n = 2 (Hf14Zr14Ho4O62)", "r²SCAN": -1.29, "PBEsol": -1.52, "LDA": -1.89, "HSE06": -1.0}, {"member": "n = 3 (Hf13Zr13Ho6O61)", "note": "In every method the polar cell lies 31 to 34% of the way from the pure phase to the antipolar phase, so its piezoelectric constants can be far from an undistorted one's. Of two searches for the stress-free polar phase, before any neutral vacancy was added, the less distorted cell was kept, which lay 32% of the way to another phase or variant. The other, at 38%, was 20 meV per formula unit lower in r²SCAN+rVV10.", "r²SCAN": -0.54, "PBEsol": -0.32, "LDA": 1.53, "HSE06": -0.42}]}, {"quantity": "the tetragonal phase's mean static permittivity", "methods_and_checks": ["DFT, for one domain at 0 K, from structures that the learned potential PET-MAD proposed. Each functional has its own relaxations. Against measurements, the static permittivity of stress-free cells in r²SCAN+rVV10 had errors of −31 to +145% (8 values) in HfO2 and its alloys and −11 to +27% (6 values) in ZrO2 and its alloys."], "members": [{"member": "n = 0 (Hf16Zr16O64)", "r²SCAN+rVV10": 60.2, "r²SCAN": 77.3, "PBEsol": 63.4, "LDA": 46.2, "HSE06": 62.9}, {"member": "n = 1 (Hf15Zr15Ho2O63)", "r²SCAN+rVV10": 46.5, "r²SCAN": 59.8, "PBEsol": 49.3, "LDA": 38.5, "HSE06": 50.7}, {"member": "n = 2 (Hf14Zr14Ho4O62)", "note": "In r²SCAN, PBEsol and HSE06 the tetragonal cell has distorted with the cell's own period, and only 67 to 76% of the Hf and Zr that could have eight bonds keep them. That can halve its permittivity.", "r²SCAN+rVV10": 32.9, "r²SCAN": 38.7, "PBEsol": 35.5, "LDA": 31.1, "HSE06": 33.6}, {"member": "n = 3 (Hf13Zr13Ho6O61)", "note": "In r²SCAN+rVV10 it's nearer to the cubic phase than to the tetragonal one. In every method the tetragonal cell has distorted with the cell's own period, and only 49 to 62% of the Hf and Zr that could have eight bonds keep them. That can halve its permittivity.", "r²SCAN+rVV10": 29.0, "r²SCAN": 30.8, "PBEsol": 31.2, "LDA": 27.9, "HSE06": 29.0}], "agreement": {"margin": 0.5, "all methods": {"on_each_member's_sign": {"agree": 4, "disagree": 0}, "on_each_pair's_order": {"agree": 6, "disagree": 0}}, "r²SCAN against r²SCAN+rVV10": {"on_each_member's_sign": {"agree": 4, "disagree": 0}, "on_each_pair's_order": {"agree": 6, "disagree": 0}, "mean_difference": 9.5, "mean_absolute_difference_as_percent_of_the_mean_size": 22.5, "mean_absolute_difference_in_changes_between_members_as_percent_of_their_mean_size": 49.8}, "PBEsol against r²SCAN+rVV10": {"on_each_member's_sign": {"agree": 4, "disagree": 0}, "on_each_pair's_order": {"agree": 6, "disagree": 0}, "mean_difference": 2.7, "mean_absolute_difference_as_percent_of_the_mean_size": 6.4, "mean_absolute_difference_in_changes_between_members_as_percent_of_their_mean_size": 3.0}, "LDA against r²SCAN+rVV10": {"on_each_member's_sign": {"agree": 4, "disagree": 0}, "on_each_pair's_order": {"agree": 6, "disagree": 0}, "mean_difference": -6.22, "mean_absolute_difference_as_percent_of_the_mean_size": 14.8, "mean_absolute_difference_in_changes_between_members_as_percent_of_their_mean_size": 41.9}, "HSE06 against r²SCAN+rVV10": {"on_each_member's_sign": {"agree": 4, "disagree": 0}, "on_each_pair's_order": {"agree": 6, "disagree": 0}, "mean_difference": 1.9, "mean_absolute_difference_as_percent_of_the_mean_size": 4.5, "mean_absolute_difference_in_changes_between_members_as_percent_of_their_mean_size": 13.6}}}, {"quantity": "the monoclinic phase's mean static permittivity", "methods_and_checks": ["DFT, for one domain at 0 K, from structures that the learned potential PET-MAD proposed. Each functional has its own relaxations. Against measurements, the static permittivity of stress-free cells in r²SCAN+rVV10 had errors of −31 to +145% (8 values) in HfO2 and its alloys and −11 to +27% (6 values) in ZrO2 and its alloys."], "members": [{"member": "n = 0 (Hf16Zr16O64)", "r²SCAN+rVV10": 18.5, "r²SCAN": 18.8, "PBEsol": 19.4, "LDA": 18.5, "HSE06": 18.1}, {"member": "n = 1 (Hf15Zr15Ho2O63)", "r²SCAN+rVV10": 18.1, "r²SCAN": 18.5, "PBEsol": 19.0, "LDA": 18.0, "HSE06": 17.8}, {"member": "n = 2 (Hf14Zr14Ho4O62)", "r²SCAN+rVV10": 18.1, "r²SCAN": 18.6, "PBEsol": 19.0, "LDA": 18.0, "HSE06": 17.9}, {"member": "n = 3 (Hf13Zr13Ho6O61)", "r²SCAN+rVV10": 17.6, "r²SCAN": 18.0, "PBEsol": 18.5, "LDA": 17.5, "HSE06": 17.4}], "agreement": {"margin": 0.2, "all methods": {"on_each_member's_sign": {"agree": 4, "disagree": 0}, "on_each_pair's_order": {"agree": 4, "disagree": 0, "too_close_to_tell": 2}}, "r²SCAN against r²SCAN+rVV10": {"on_each_member's_sign": {"agree": 4, "disagree": 0}, "on_each_pair's_order": {"agree": 4, "disagree": 0, "too_close_to_tell": 2}, "mean_difference": 0.4, "mean_absolute_difference_as_percent_of_the_mean_size": 2.2, "mean_absolute_difference_in_changes_between_members_as_percent_of_their_mean_size": 22.2}, "PBEsol against r²SCAN+rVV10": {"on_each_member's_sign": {"agree": 4, "disagree": 0}, "on_each_pair's_order": {"agree": 5, "disagree": 0, "too_close_to_tell": 1}, "mean_difference": 0.9, "mean_absolute_difference_as_percent_of_the_mean_size": 5.0, "mean_absolute_difference_in_changes_between_members_as_percent_of_their_mean_size": 0.0}, "LDA against r²SCAN+rVV10": {"on_each_member's_sign": {"agree": 4, "disagree": 0}, "on_each_pair's_order": {"agree": 5, "disagree": 0, "too_close_to_tell": 1}, "mean_difference": -0.075, "mean_absolute_difference_as_percent_of_the_mean_size": 0.4, "mean_absolute_difference_in_changes_between_members_as_percent_of_their_mean_size": 11.1}, "HSE06 against r²SCAN+rVV10": {"on_each_member's_sign": {"agree": 4, "disagree": 0}, "on_each_pair's_order": {"agree": 4, "disagree": 0, "too_close_to_tell": 2}, "mean_difference": -0.275, "mean_absolute_difference_as_percent_of_the_mean_size": 1.5, "mean_absolute_difference_in_changes_between_members_as_percent_of_their_mean_size": 25.9}}}]}